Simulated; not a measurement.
{"formula": "Sc2Ru3Zn", "space_group": "R-3m", "property": "magnetocrystalline anisotropy and orbital moments", "method": {"name": "r²SCAN with spin–orbit coupling, in the projected form, by second variation, summed by tetrahedra, without the spins' canting", "program": "dft", "known_error": "On 20 ferromagnetic metals in our tests, given their measured structures and orders, it had the measured easy direction for 16 and the anisotropy constant within a factor of two for 10, but another order can reverse its sign. r²SCAN has no unique form for spins that can tilt. On 60 random magnets with small cells, in the DFT code but with smearing, older PAW data and coarser k-meshes, the spin–orbit part in its multicollinear form, which we trust less, differed from the projected form's by a median of 21%, and had the other sign for 6."}, "notes": ["The anisotropy is for 0 K, and includes the dipolar energy. We haven't tested the orbital moments against measurements.", "The remaining notes are on the crystal's structure and ground state.", "r²SCAN can give a metal moments that are too large, or that the real one lacks, and can choose the wrong order."], "caution": "The crystal's structure or ground state is in some doubt; see the notes after the results.", "structure": {"cell": {"a": 5.201, "c": 12.475}, "sites": [["Sc", "6c", 0, 0, 0.3771], ["Ru", "9d", 0.5, 0, 0.5], ["Zn", "3a", 0, 0, 0]], "relaxed_in": "r²SCAN", "starting_structure": "a calculated one from the Alexandria database"}, "values": {"anisotropy_constant_MJ_per_m3": 0.3, "anisotropy_energy_meV_per_magnetic_atom": 0.061, "easy_axis": "c", "direction_is_clear_of_the_k_point_error": true, "spin_magnetisation_T": 0.19, "orbital_moments_μB": {"spins along c": {"Sc": 0.0, "Ru": 0.027}, "spins along a": {"Sc": -0.006, "Ru": 0.033}}}, "ground_state": {"method": "r²SCAN", "program": "dft", "energy_above_hull_meV_per_atom": 60, "magnetic_order": "ferromagnetic"}, "notes_on_the_results": {"notes": ["Spin–orbit coupling is added to the collinear state by second variation. In r²SCAN the spin moments within atomic spheres are Sc −0.20, Ru 0.73 μB.", "The easy axis is c. Spins at right angles to it, along a, cost 0.061 meV per magnetic atom more, so K = 0.299 MJ/m³, to within about 0.047 from the k-points and how they are summed.", "In meV per magnetic atom, the energy along a less that along c is made of +0.058 from spin–orbit coupling in second variation with smearing, +0.006 from removing the smearing and −0.004 from the dipolar fields between the atoms (without a sample's shape). Half the change in each element's spin–orbit energy is Sc +0.001, Ru +0.056, Zn −0.002. That splits what two elements cause together equally between them, and would add up to the first part if second order were exact.", "Orbital moments are means over a site's atoms, projected on orthogonalised (Löwdin) atomic orbitals, in second variation, and positive where parallel to the atom's spin.", "The anisotropy field 2|K|/M would be 4.0 T and the hardness 3.26, but no field, magnetic hardness or energy product is given as a value where μ₀M is under 0.2 T.", "The dipolar part is summed over the spin density of the run without spin–orbit coupling. It leaves out each atom's field on itself, taking an atom to be all the points that lie nearest to it.", "In its projected form, r²SCAN sees the spin density only along the direction that is being tested, so a tilt of the spins away from that direction has no exchange field. Symmetry lets the spins cant when they lie along some of these directions. The projected form leaves out the energy of that canting, which can exceed the whole anisotropy, and reverse its sign.", "The finest k-mesh has 3,456 points. The directions' energies are summed on it by tetrahedra, which have no smearing but converge more slowly with the k-mesh. The density, the spin and orbital moments and the elements' shares have a Gaussian smearing of 0.1 eV. The PAW data and the cutoff, of 495 eV, are the defaults of the DFT code.", "The remaining notes are on the crystal's structure and ground state.", "The ground state leaves out spin–orbit coupling, which is strong on Ru, and can change or remove the moments, and with them the order and any gap."]}, "run_times": {"this_property": ["r²SCAN single point (6 atoms, 432 k-points, spin-polarised): 14 s on 4 vCPUs (Intel Xeon).", "NumPy and SciPy, dipolar sum over the spin density: 3 s on 4 vCPUs (Intel Xeon).", "r²SCAN single point with force-theorem magnetic anisotropy, continued from the converged state (6 atoms, 432 k-points, 3,456-point k-mesh for the non-self-consistent bands, spin-polarised): 2.0 min on 4 vCPUs (Intel Xeon).", "Together these used 9.2 vCPU-minutes."]}}